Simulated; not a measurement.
{"subject": "A step of wet etching: the Si–Si bond of SiH–Si at a corner of a ten-atom cage cut from silicon and capped with H, as on a (111) face, attacked in water by OH⁻ with N(CH₃)₄⁺, with 3 further water molecules", "context": "The cluster is a free molecule that stands for one site of silicon, with no lattice to hold it. The etchant is met in concentrated TMAH. Clusters and etchants are crossed systematically, so this needn't be a workable etch, and one step's rate isn't a film's etch rate.", "cluster_smiles": "[SiH2]1[SiH]2[SiH2][SiH]3[SiH2][SiH]1[SiH2][SiH:1]([SiH2]2)[SiH2:2]3", "etchant_smiles": "[OH-:3].C[N+](C)(C)C", "numbered_atoms": "1 is the centre, 2 leaves it, and 3 or an atom like it attacks. Protons on N, O, S and halogens are free to move, so the names are of the starting forms.", "total_charge": 0, "method": {"search": "A learned potential (OrbMol-v2), with a correction for the solvent that we fitted to DFT, searched at random for the complexes, intermediates and saddles, with protons passing directly or by way of the other molecules. It kept only paths on which the named etchant breaks the named bond, though a water may bind the centre too, and which leave the cluster's other bonds whole. So an attack by another of the molecules, on another bond or on a capping group may be faster. Most of that search ran on a quicker network that we taught to copy the potential, which then refined the lowest. All structures are closed shells, so no path by way of radicals, or of the solid's own electrons and holes, was searched.", "structures_and_vibrations": "B3LYP-D4 in PySCF, in a C-PCM continuum of water with SMD's radii (but at least 2 Å for metals), then converged the lowest candidates, followed each saddle downhill to both its ends by relaxations in short steps, and gave the vibrations, by differences of its forces. Its basis is def2-SVP on H to F, and def2-TZVP on heavier atoms without the main groups' f functions, with diffuse functions on N, chalcogens and halogens. Every structure, vibration and energy here is from DFT or beyond. ", "energies": "Final energies are single points by PySCF, in the def2-TZVPD basis with density fitting, in SMD's continuum of water at 25 °C, with SMD18's radii for Br and I and at least 2 Å for each metal. Elements past Kr have def2's scalar-relativistic core potentials, and there is no other relativity, no spin–orbit coupling and no counterpoise correction. The second continuum is C-PCM, with 1.2 times the van der Waals radii (1.32 Å for H, and at least 2.4 Å for metals) and no surface tensions. The values in a vacuum are on the same structures. There most ions with two or more negative charges don't bind their last electrons, which only the basis holds in. CCSD(T) is a composite estimate of its basis limit in a vacuum, with ωB97M-V's solvation energy added: Hartree–Fock in quadruple zeta, MP2's correlation extrapolated from triple and quadruple zeta (both by PySCF), and Psi4's DLPNO-CCSD(T) less its local MP2 in triple zeta, with its normal cut-offs, but for a tight one on pairs and looser ones on triples. The bases are jun-cc-pV(n+d)Z for H, B to F and Al to Cl, cc-pwCVnZ for the d block, and aug-cc-pwCVnZ less its highest diffuse shell for the heavier p block, with core potentials from Cu on. The d block's outer cores and the heavier p block's d shells are correlated, and other cores are frozen. On 14 small reactions of ours, the local approximation was 0.014 eV (0.6% of their mean size) from canonical CCSD(T) on average, and at most 0.04 eV (3%), and bound every complex a little too weakly.", "charges_and_bond_orders": "Charges, Wiberg's bond orders (both in intrinsic atomic orbitals) and frontier levels are ωB97M-V's in SMD. Atoms are numbered by their lines in that point's own structure, and angles are in degrees.", "free_energies": "A free energy adds to each method's energy the zero-point and thermal terms of a rigid rotor and harmonic oscillator, with Grimme's free-rotor entropy for soft modes, at 1 mol/L. Each state is the lowest arrangement that was found for it, with no symmetry number or entropy of conformers, so values are for one bond. Changes of conformer and of hydrogen bonds, the moves of protons away from an intermediate's centre or within the reactants' and products' complexes, and a metal's uptake of water are all taken to be fast.", "barriers_and_rates": "The barrier is the largest rise in free energy along the path, from the separate reactants, their complex, or any intermediate that is reached before that rise's top. B3LYP-D4, with estimated thermal terms, judges which minima off the path are so reached. But where such a minimum seemed deep enough to raise the barrier, and its way in lay within about 30 kJ/mol of that top, ωB97M-V at 25 °C settles it for all methods. Every method's barrier is along the path that is lowest by ωB97M-V, which needn't be its own lowest. Rates are Eyring's, with no tunnelling or recrossing. The continuum is that of pure water at 25 °C at every temperature, which is a rough stand-in for a hot or concentrated bath, and its own entropy is counted in the energy. Bringing molecules together costs a gas's entropy here, so a barrier from the separate reactants probably grows too fast with temperature, by roughly 15 kJ/mol in 100 K, and these rates give no reliable activation energy."}, "known_errors": "These calculations missed their check against measurements, in every method. On 31 measured rates of molecules in water, ωB97M-V's barriers are 13 kJ/mol (17%) off on average, which is over a hundredfold in rate. It orders 49 of 53 clearly different pairs of molecules' rates rightly, but its differences are about as far off as the measured ones are large. Against 19 etch rates of Si, Ge and their compounds, each taken as one site's barrier, it's 27 kJ/mol (30%) off, and orders only 16 of 21 clear pairs rightly, so it doesn't predict selectivities. Its 22 activation energies are 30 kJ/mol (51%) too low on average. No molecule tested an oxidation, fluoride's attack on Si, or any bond of Si or Ge but Si–O, and nothing tested HfO₂, ZrO₂, a low-k film or any III–V compound but AlN. For Si–Si and Si–H bonds, ωB97M-V's barriers are 4 kJ/mol (5%) off on average against five etch rates of silicon, in baths with no oxidant. Water's own path also runs in such a bath, so a barrier above water's doesn't mean that this etchant slows the step. In our own tests, three new searches in place of the one, with an earlier and less thorough way of following them up, moved 102 barriers by 4 kJ/mol (6%) on average, 13 of them by over 10, and by at most 26. Converging and vibrating the structures again in a triple-zeta basis on every atom moved 21 smaller cases' barriers by 1.2 kJ/mol (1.4%) on average, and by at most 4. The forces leave out the grid's response. Adding it, on a finer grid, moved 34 structures' free energies by 0.3 kJ/mol on average (0.4% of a typical barrier), and by at most 3.", "separate_reactants": {"about": "The zero of every level is the cluster alone at 1 mol/L, and the etchant together with its waters at 1 mol/L, each in the continuum. That leaves out the coming together of C₄H₁₂N⁺ and OH⁻ from a dilute bath, whose free energy is +6 kJ/mol by ωB97M-V at 1 mol/L, from three waters round each.", "cluster": {"centre": "Si8", "centre's_charge": 0.03, "centre's_neighbours": [{"atoms": "Si8–Si10", "group": "SiH₂(Si), which leaves", "length_ang": 2.347, "bond_order": 0.99, "charge": 0.24}, {"atoms": "Si8–Si7", "group": "SiH₂(Si)", "length_ang": 2.347, "bond_order": 0.99, "charge": 0.24, "angle_from_the_leaving_atom": 109}, {"atoms": "Si8–Si9", "group": "SiH₂(Si)", "length_ang": 2.347, "bond_order": 0.99, "charge": 0.24, "angle_from_the_leaving_atom": 109}, {"atoms": "Si8–H22", "group": "H", "length_ang": 1.492, "bond_order": 0.96, "charge": -0.08, "angle_from_the_leaving_atom": 110}], "highest_filled_eV": -9.508, "lowest_empty_eV": 0.382}, "etchant_with_its_waters": {"molecules": "C₄H₁₂N⁺ + OH⁻ + 3 H₂O", "highest_filled_eV": -9.823}}, "mechanism": "associative: the centre takes a new group, and the bond breaks afterwards", "lowest_path_found": [{"point": "the reactants' complex", "molecules": "Si₁₀H₁₆ + C₄H₁₂N⁺ + OH⁻ + 3 H₂O", "free_energy_at_25_C_kJ_per_mol": {"ωB97M-V": 25.6, "PBE0-D3(BJ)": 25.5, "r²SCAN-D4": 29.8, "LC-ωPBE-D3(BJ)": 23.3, "ωB97M-V in C-PCM": 39.4}, "energy_without_thermal_terms_by_ωB97M-V_kJ_per_mol": -34.7, "centre": "Si8", "centre's_charge": 0.03, "centre's_neighbours": [{"atoms": "Si8–Si10", "group": "SiH₂(Si), which leaves", "length_ang": 2.348, "bond_order": 0.99, "charge": 0.24}, {"atoms": "Si8–Si7", "group": "SiH₂(Si)", "length_ang": 2.347, "bond_order": 0.99, "charge": 0.23, "angle_from_the_leaving_atom": 109}, {"atoms": "Si8–Si9", "group": "SiH₂(Si)", "length_ang": 2.346, "bond_order": 0.99, "charge": 0.24, "angle_from_the_leaving_atom": 107}, {"atoms": "Si8–H31", "group": "H", "length_ang": 1.492, "bond_order": 0.96, "charge": -0.08, "angle_from_the_leaving_atom": 110}]}, {"point": "saddle 1", "what": "Between the two ends of its descents, Si8–O11 forms.", "unstable_mode_per_cm": "108i", "that_mode_mostly_changes": ["Si8–O11"], "free_energy_at_25_C_kJ_per_mol": {"ωB97M-V": 49.8, "PBE0-D3(BJ)": 52.3, "r²SCAN-D4": 52.8, "LC-ωPBE-D3(BJ)": 55.7, "ωB97M-V in C-PCM": 44.9}, "energy_without_thermal_terms_by_ωB97M-V_kJ_per_mol": -15.7, "centre": "Si8", "centre's_charge": 0.17, "centre's_neighbours": [{"atoms": "Si8–Si10", "group": "SiH₂(Si), which leaves", "length_ang": 2.404, "bond_order": 0.9, "charge": 0.15}, {"atoms": "Si8–Si7", "group": "SiH₂(Si)", "length_ang": 2.341, "bond_order": 0.99, "charge": 0.24, "angle_from_the_leaving_atom": 99}, {"atoms": "Si8–Si9", "group": "SiH₂(Si)", "length_ang": 2.341, "bond_order": 0.99, "charge": 0.23, "angle_from_the_leaving_atom": 100}, {"atoms": "Si8–O11", "group": "OH", "length_ang": 2.519, "bond_order": 0.11, "charge": -0.91, "hydrogen_bonds_accepted": 2, "angle_from_the_leaving_atom": 175}, {"atoms": "Si8–H31", "group": "H", "length_ang": 1.486, "bond_order": 0.94, "charge": -0.1, "angle_from_the_leaving_atom": 98}]}, {"point": "intermediate 1", "what": "an adduct", "molecules": "Si₁₀H₁₇O⁻ + C₄H₁₂N⁺ + 3 H₂O", "free_energy_at_25_C_kJ_per_mol": {"ωB97M-V": 20.3, "PBE0-D3(BJ)": 26.8, "r²SCAN-D4": 32.0, "LC-ωPBE-D3(BJ)": 38.7}, "energy_without_thermal_terms_by_ωB97M-V_kJ_per_mol": -51.7, "centre": "Si8", "centre's_charge": 0.52, "centre's_neighbours": [{"atoms": "Si8–Si10", "group": "SiH₂(Si), which leaves", "length_ang": 2.336, "bond_order": 0.97, "charge": 0.2}, {"atoms": "Si8–Si7", "group": "SiH₂(Si)", "length_ang": 2.85, "bond_order": 0.46, "charge": -0.12, "angle_from_the_leaving_atom": 83}, {"atoms": "Si8–Si9", "group": "SiH₂(Si)", "length_ang": 2.34, "bond_order": 0.96, "charge": 0.19, "angle_from_the_leaving_atom": 123}, {"atoms": "Si8–O19", "group": "OH", "length_ang": 1.789, "bond_order": 0.49, "charge": -0.87, "hydrogen_bonds_accepted": 2, "angle_from_the_leaving_atom": 97}, {"atoms": "Si8–H31", "group": "H", "length_ang": 1.491, "bond_order": 0.9, "charge": -0.15, "angle_from_the_leaving_atom": 116}]}, {"point": "held point 1", "what": "No clearly lower saddle was found for this part, in which Si8–Si10 breaks. So B3LYP-D4 held that bond at a series of lengths, and relaxed each structure from its neighbour, starting from an arrangement that the learned potential had searched for. This is that scan's highest point.", "scan's_lengths_ang": [2.37, 2.46, 2.61, 2.77, 2.92], "scan's_B3LYP-D4_energies_above_a_minimum_with_the_bond_whole_kJ_per_mol": [24.1, 17.3, 11.9, 7.4, 4.9], "free_energy_at_25_C_kJ_per_mol": {"ωB97M-V": 31.5, "PBE0-D3(BJ)": 38.8, "r²SCAN-D4": 41.7, "LC-ωPBE-D3(BJ)": 47.2, "ωB97M-V in C-PCM": 26.4}, "energy_without_thermal_terms_by_ωB97M-V_kJ_per_mol": -32.3, "centre": "Si8", "centre's_charge": 0.45, "centre's_neighbours": [{"atoms": "Si8–Si10", "group": "SiH₂(Si), which leaves", "length_ang": 2.372, "bond_order": 0.77, "charge": 0.06}, {"atoms": "Si8–Si7", "group": "SiH₂(Si)", "length_ang": 2.369, "bond_order": 0.92, "charge": 0.15, "angle_from_the_leaving_atom": 91}, {"atoms": "Si8–Si9", "group": "SiH₂(Si)", "length_ang": 2.37, "bond_order": 0.91, "charge": 0.16, "angle_from_the_leaving_atom": 91}, {"atoms": "Si8–O19", "group": "OH", "length_ang": 1.818, "bond_order": 0.42, "charge": -0.93, "hydrogen_bonds_accepted": 1, "angle_from_the_leaving_atom": 174}, {"atoms": "Si8–H31", "group": "H", "length_ang": 1.514, "bond_order": 0.85, "charge": -0.18, "angle_from_the_leaving_atom": 83}]}, {"point": "intermediate 2", "what": "an intermediate with the bond broken and a new group on the centre", "molecules": "Si₁₀H₁₇O⁻ + C₄H₁₂N⁺ + 3 H₂O", "free_energy_at_25_C_kJ_per_mol": {"ωB97M-V": 21.8, "PBE0-D3(BJ)": 28.5, "r²SCAN-D4": 33.8, "LC-ωPBE-D3(BJ)": 42.2, "ωB97M-V in C-PCM": 11.0}, "energy_without_thermal_terms_by_ωB97M-V_kJ_per_mol": -44.3, "centre": "Si8", "centre's_charge": 0.59, "centre's_neighbours": [{"atoms": "Si8–Si10", "group": "SiH₂(Si), which leaves", "length_ang": 2.941, "bond_order": 0.36, "charge": -0.17}, {"atoms": "Si8–Si7", "group": "SiH₂(Si)", "length_ang": 2.341, "bond_order": 0.96, "charge": 0.17, "angle_from_the_leaving_atom": 80}, {"atoms": "Si8–Si9", "group": "SiH₂(Si)", "length_ang": 2.339, "bond_order": 0.96, "charge": 0.18, "angle_from_the_leaving_atom": 80}, {"atoms": "Si8–O19", "group": "OH", "length_ang": 1.738, "bond_order": 0.56, "charge": -0.92, "hydrogen_bonds_accepted": 1, "angle_from_the_leaving_atom": 172}, {"atoms": "Si8–H31", "group": "H", "length_ang": 1.488, "bond_order": 0.9, "charge": -0.15, "angle_from_the_leaving_atom": 76}]}, {"point": "saddle 2", "what": "Between the two ends of its descents, H36 moves from O11 to Si10.", "unstable_mode_per_cm": "1022i", "that_mode_mostly_changes": ["O11–H36", "Si10–H36"], "free_energy_at_25_C_kJ_per_mol": {"ωB97M-V": 45.4, "PBE0-D3(BJ)": 49.4, "r²SCAN-D4": 40.6, "LC-ωPBE-D3(BJ)": 64.2, "ωB97M-V in C-PCM": 42.4}, "energy_without_thermal_terms_by_ωB97M-V_kJ_per_mol": -10.1, "centre": "Si8", "centre's_charge": 0.7, "centre's_neighbours": [{"atoms": "Si8–Si10", "group": "SiH₂(Si), which leaves", "length_ang": 4.078, "bond_order": 0, "charge": -0.08}, {"atoms": "Si8–Si7", "group": "SiH₂(Si)", "length_ang": 2.36, "bond_order": 0.94, "charge": 0.17, "angle_from_the_leaving_atom": 100}, {"atoms": "Si8–Si9", "group": "SiH₂(Si)", "length_ang": 2.37, "bond_order": 0.94, "charge": 0.16, "angle_from_the_leaving_atom": 81}, {"atoms": "Si8–O11", "group": "OH", "length_ang": 1.643, "bond_order": 0.81, "charge": -0.94, "hydrogen_bonds_accepted": 2, "angle_from_the_leaving_atom": 43}, {"atoms": "Si8–H31", "group": "H", "length_ang": 1.496, "bond_order": 0.91, "charge": -0.15, "angle_from_the_leaving_atom": 148}], "other_changing_bonds": [{"atoms": "Si10–H36", "length_ang": 1.831, "bond_order": 0.56}, {"atoms": "O11–H36", "length_ang": 1.255, "bond_order": 0.37}]}, {"point": "the products' complex", "molecules": "Si₁₀H₁₇O⁻ + C₄H₁₂N⁺ + 3 H₂O", "free_energy_at_25_C_kJ_per_mol": {"ωB97M-V": -48.8, "PBE0-D3(BJ)": -27.2, "r²SCAN-D4": -39.9, "LC-ωPBE-D3(BJ)": -31.1, "ωB97M-V in C-PCM": -54.0}, "energy_without_thermal_terms_by_ωB97M-V_kJ_per_mol": -107.3, "centre": "Si8", "centre's_charge": 0.76, "centre's_neighbours": [{"atoms": "Si8–Si10", "group": "SiH₃(Si), which leaves", "length_ang": 4.95, "bond_order": 0, "charge": 0.41}, {"atoms": "Si8–Si7", "group": "SiH₂(Si)", "length_ang": 2.369, "bond_order": 0.92, "charge": 0.14}, {"atoms": "Si8–Si9", "group": "SiH₂(Si)", "length_ang": 2.367, "bond_order": 0.92, "charge": 0.14}, {"atoms": "Si8–O11", "group": "O", "length_ang": 1.611, "bond_order": 0.92, "charge": -1.06, "hydrogen_bonds_accepted": 2}, {"atoms": "Si8–H31", "group": "H", "length_ang": 1.505, "bond_order": 0.87, "charge": -0.18}]}], "barrier": {"at_25_C_kJ_per_mol": {"ωB97M-V": 49.8, "PBE0-D3(BJ)": 52.3, "r²SCAN-D4": 52.8, "LC-ωPBE-D3(BJ)": 64.2, "ωB97M-V in C-PCM": 44.9}, "range_over_the_methods_kJ_per_mol": 19.3, "that_range_as_percent_of_ωB97M-V's_barrier": 39, "by_ωB97M-V_it_runs": "from the separate reactants to saddle 1", "its_parts_by_ωB97M-V_kJ_per_mol": {"energy_in_a_vacuum": -74.2, "the_continuum": 58.5, "zero_point_energy": 7.3, "thermal_enthalpy": -0.4, "minus_T_times_entropy": 58.7}, "the_same_rise_by_the_structures'_B3LYP-D4_kJ_per_mol": 64.7}, "rates": [{"celsius": 25, "barrier_by_ωB97M-V_kJ_per_mol": 49.8, "log10_of_the_rate_per_second_with_1_mol_per_L_of_etchant_with_its_parts_together": {"ωB97M-V": 4.1, "PBE0-D3(BJ)": 3.6, "r²SCAN-D4": 3.5, "LC-ωPBE-D3(BJ)": 1.5, "ωB97M-V in C-PCM": 4.9}}, {"celsius": 80, "barrier_by_ωB97M-V_kJ_per_mol": 61.1, "log10_of_the_rate_per_second_with_1_mol_per_L_of_etchant_with_its_parts_together": {"ωB97M-V": 3.8, "PBE0-D3(BJ)": 3.5, "r²SCAN-D4": 3.4, "LC-ωPBE-D3(BJ)": 1.8, "ωB97M-V in C-PCM": 4.6}}], "net_reaction": {"about": "That bond's reaction with the neutral reagent, between separate molecules in the continuum with no explicit water, each at 1 mol/L but for water, which is pure. Against eight measured equilibria, ωB97M-V's net reactions are 28 kJ/mol (109%) too favourable for the four in which HF replaces a borate's OH, and 6 (47%) off on average for the rest.", "smiles": "O + [SiH2]1[SiH]2[SiH2][SiH]3[SiH2][SiH]1[SiH2][SiH]([SiH2]2)[SiH2]3 >> O[SiH]1[SiH2][SiH]2[SiH2][SiH]([SiH3])[SiH2][SiH]([SiH2]1)[SiH2]2", "free_energy_at_25_C_kJ_per_mol": {"ωB97M-V": -21.1, "PBE0-D3(BJ)": -3.4, "r²SCAN-D4": -17.6, "LC-ωPBE-D3(BJ)": -3.9, "CCSD(T)": -12.3, "ωB97M-V in C-PCM": -22.0}, "energy_without_thermal_terms_by_ωB97M-V_kJ_per_mol": -39.2}, "other_saddles_or_held_points": {"about": "These are the structures' own B3LYP-D4 energies, with no thermal terms, above the reactants' complex. None is on the paths above.", "list": [{"between": ["the reactants' complex", "intermediate 2"], "is_a_saddle": true, "energy_kJ_per_mol": 48.7, "changing_bonds_ang": ["Si–Si 2.46", "Si–O 2.17", "O–H 1.32", "O–H 1.13"]}]}, "starts_in_the_search": 9534, "series": ["A bond at a corner of a ten-atom cage cut from silicon and capped with H, as on a (111) face, in which what changes is the centre's groups", "Si–Si bonds of a centre with H in cages cut from silicon, in which what changes is the site", "MH–M′ in a ten-atom cage, as on a (111) face, in which what changes is the elements", "SiH–Si at a corner of a ten-atom cage cut from silicon and capped with H, as on a (111) face with each etchant"], "structures_ang": {"the separate cluster": ["Si 2.608 -0.470 -0.555", "Si 1.339 -1.629 1.045", "Si -0.480 -2.666 -0.016", "Si -1.821 -1.046 -1.058", "Si -0.543 0.114 -2.649", "Si 1.279 1.159 -1.601", "Si 0.479 2.664 0.014", "Si -0.793 1.516 1.619", "Si 0.545 -0.113 2.651", "Si -2.605 0.468 0.556", "H 3.126 -1.426 -1.574", "H 3.776 0.179 0.103", "H 2.189 -2.660 1.708", "H -1.287 -3.418 0.986", "H 0.016 -3.638 -1.030", "H -2.979 -1.706 -1.727", "H -0.052 -0.833 -3.688", "H -1.392 1.138 -3.322", "H 2.089 1.896 -2.615", "H -0.364 3.701 -0.643", "H 1.624 3.352 0.674", "H -1.299 2.478 2.642", "H -0.253 -0.840 3.678", "H 1.694 0.539 3.339", "H -3.433 -0.253 1.562", "H -3.466 1.494 -0.097"], "the reactants' complex": ["Si -2.098 -1.966 0.980", "Si -3.475 -1.107 -0.716", "Si -5.302 -0.010 0.272", "Si -4.540 1.758 1.615", "Si -3.167 0.881 3.305", "Si -1.328 -0.222 2.350", "Si -0.111 1.293 1.040", "Si -1.472 2.165 -0.662", "Si -2.335 0.467 -2.032", "Si -3.295 3.272 0.321", "O 3.767 1.919 0.518", "C 1.994 0.202 -2.727", "N 2.329 -1.215 -2.370", "C 2.782 -1.946 -3.598", "C 1.116 -1.891 -1.806", "C 3.426 -1.226 -1.348", "O 3.459 0.095 2.372", "O 2.116 1.277 4.272", "O 2.117 -2.109 1.941", "H -0.945 -2.698 0.387", "H -2.880 -2.938 1.795", "H -3.970 -2.221 -1.577", "H -6.084 -0.966 1.105", "H -6.206 0.512 -0.791", "H -5.706 2.462 2.226", "H -3.949 -0.070 4.144", "H -2.689 1.981 4.189", "H -0.467 -0.774 3.433", "H 1.061 0.606 0.443", "H 0.388 2.415 1.882", "H -0.687 3.127 -1.489", "H -1.259 -0.181 -2.825", "H -3.301 1.073 -2.992", "H -2.813 4.385 1.185", "H -4.160 3.860 -0.740", "H 3.191 1.646 -0.210", "H 1.673 0.723 -1.818", "H 1.184 0.194 -3.466", "H 2.890 0.677 -3.143", "H 3.674 -1.444 -3.992", "H 3.017 -2.980 -3.319", "H 1.972 -1.923 -4.336", "H 0.777 -1.323 -0.934", "H 1.389 -2.912 -1.516", "H 0.334 -1.904 -2.574", "H 3.073 -0.699 -0.456", "H 4.301 -0.719 -1.772", "H 3.664 -2.268 -1.106", "H 4.338 -0.148 2.697", "H 3.647 1.197 1.225", "H 1.691 2.036 3.846", "H 2.649 0.827 3.530", "H 2.640 -1.249 2.087", "H 1.578 -1.943 1.155"], "saddle 1": ["Si -2.637 -0.398 -0.009", "Si -1.073 0.094 1.668", "Si -1.775 -0.835 3.703", "Si -1.905 -3.163 3.461", "Si -3.604 -3.577 1.898", "Si -2.936 -2.718 -0.181", "Si -0.937 -3.796 -0.790", "Si 0.850 -3.060 0.530", "Si 1.021 -0.789 1.070", "Si 0.156 -3.953 2.652", "O 1.763 -2.258 -1.677", "C -0.447 2.925 -1.296", "N 0.560 3.949 -0.869", "C 1.512 3.334 0.113", "C 1.321 4.431 -2.068", "C -0.144 5.105 -0.225", "O 0.453 -0.430 -2.892", "O 2.856 1.024 -2.736", "O 4.060 -1.160 -1.447", "H -2.160 0.147 -1.314", "H -3.940 0.261 0.290", "H -0.960 1.575 1.814", "H -0.795 -0.474 4.767", "H -3.094 -0.267 4.100", "H -2.270 -3.783 4.770", "H -3.847 -5.042 1.764", "H -4.882 -2.951 2.340", "H -3.986 -3.004 -1.204", "H -0.731 -3.656 -2.256", "H -1.145 -5.252 -0.523", "H 2.125 -3.813 0.401", "H 1.913 -0.660 2.260", "H 1.601 0.055 -0.003", "H 1.164 -3.665 3.719", "H 0.055 -5.445 2.594", "H -0.272 -0.154 -2.314", "H 0.085 2.070 -1.727", "H -1.017 2.614 -0.414", "H -1.113 3.379 -2.039", "H 0.937 2.976 0.975", "H 2.234 4.098 0.422", "H 2.022 2.497 -0.376", "H 0.611 4.888 -2.768", "H 1.817 3.571 -2.532", "H 2.061 5.169 -1.738", "H -0.843 5.536 -0.952", "H 0.606 5.848 0.072", "H -0.686 4.735 0.653", "H 0.932 -1.198 -2.392", "H 3.365 0.327 -2.262", "H 1.798 -3.065 -2.209", "H 1.957 0.630 -2.811", "H 3.150 -1.648 -1.509", "H 4.216 -1.023 -0.501"], "intermediate 1": ["Si 0.033 -0.787 -5.427", "Si 0.446 -1.967 -3.441", "Si 1.683 -0.613 -1.984", "Si 0.520 1.379 -1.578", "Si 0.102 2.460 -3.619", "Si -1.286 1.076 -4.900", "Si -2.996 0.334 -3.449", "Si -2.541 -1.058 -1.003", "Si -1.576 -2.633 -2.440", "Si -1.477 0.938 -0.418", "O 0.148 -2.877 1.168", "C 3.265 1.396 3.750", "N 1.913 1.280 3.115", "C 1.578 2.562 2.415", "C 1.922 0.155 2.123", "C 0.884 1.006 4.170", "O -2.503 -0.757 3.061", "O -0.367 -2.414 3.896", "O -2.353 -1.891 0.568", "H 1.327 -0.420 -6.076", "H -0.677 -1.696 -6.376", "H 1.243 -3.196 -3.743", "H 3.017 -0.309 -2.581", "H 1.941 -1.330 -0.702", "H 1.368 2.257 -0.717", "H -0.560 3.767 -3.332", "H 1.398 2.778 -4.289", "H -1.632 1.790 -6.173", "H -3.895 -0.451 -4.384", "H -3.818 1.595 -3.264", "H -4.031 -1.018 -1.043", "H -1.289 -3.921 -1.728", "H -2.530 -2.994 -3.529", "H -1.136 0.989 1.040", "H -2.411 2.080 -0.638", "H 0.808 -2.287 0.774", "H 4.003 1.592 2.963", "H 3.491 0.453 4.261", "H 3.242 2.225 4.468", "H 1.575 3.371 3.155", "H 2.336 2.747 1.645", "H 0.589 2.458 1.955", "H 2.659 0.383 1.345", "H 0.922 0.068 1.687", "H 2.188 -0.770 2.647", "H -0.095 0.924 3.685", "H 1.139 0.065 4.670", "H 0.890 1.837 4.886", "H -2.192 0.156 2.975", "H -2.477 -1.114 2.137", "H -0.063 -2.623 2.985", "H -1.116 -1.800 3.733", "H -0.725 -2.490 0.908", "H -2.880 -2.703 0.648"], "held point 1": ["Si 2.530 -0.216 1.677", "Si 0.837 -0.918 3.140", "Si 0.921 0.408 5.073", "Si 0.452 2.610 4.421", "Si 2.320 3.278 3.172", "Si 2.285 2.059 1.168", "Si 0.241 2.523 0.099", "Si -1.599 1.339 1.009", "Si -1.308 -0.689 2.199", "Si -1.450 2.598 3.014", "O -3.591 -1.577 -0.999", "C 2.286 -2.612 -2.445", "N 0.883 -2.091 -2.530", "C 0.234 -2.599 -3.782", "C 0.907 -0.592 -2.553", "C 0.104 -2.560 -1.338", "O -3.247 -0.864 -3.699", "O -2.081 1.667 -3.086", "O -1.894 0.382 -0.509", "H 3.860 -0.439 2.317", "H 2.512 -1.033 0.432", "H 1.081 -2.349 3.497", "H 2.249 0.297 5.745", "H -0.098 -0.090 6.042", "H 0.350 3.470 5.643", "H 2.255 4.734 2.851", "H 3.595 3.056 3.916", "H 3.426 2.479 0.297", "H 0.042 3.997 0.267", "H 0.458 2.326 -1.369", "H -2.955 2.007 0.920", "H -1.582 -1.943 1.432", "H -2.246 -0.730 3.365", "H -2.574 2.254 3.956", "H -1.693 4.060 2.744", "H -2.942 -0.858 -0.730", "H 2.842 -2.256 -3.321", "H 2.741 -2.234 -1.523", "H 2.250 -3.707 -2.434", "H 0.220 -3.695 -3.746", "H -0.787 -2.203 -3.829", "H 0.820 -2.252 -4.642", "H 1.381 -0.238 -1.631", "H 1.483 -0.267 -3.428", "H -0.123 -0.227 -2.613", "H 0.581 -2.167 -0.433", "H 0.109 -3.656 -1.329", "H -0.920 -2.180 -1.420", "H -3.395 -1.197 -2.785", "H -2.821 0.006 -3.564", "H -1.182 1.923 -3.349", "H -2.620 2.459 -3.235", "H -3.162 -2.409 -0.749", "H -1.982 0.918 -1.321"], "intermediate 2": ["Si 3.541 -0.706 0.000", "Si 1.513 -0.959 1.146", "Si 1.349 0.807 2.683", "Si 1.149 2.795 1.460", "Si 3.259 3.082 0.483", "Si 3.562 1.367 -1.091", "Si 1.916 1.413 -2.769", "Si -0.051 0.212 -2.351", "Si -0.250 -1.072 -0.406", "Si -0.308 2.340 -0.337", "O 0.326 -0.157 -6.170", "C -4.139 -1.349 2.200", "N -3.358 -0.732 3.320", "C -2.162 -1.583 3.623", "C -4.223 -0.637 4.540", "C -2.908 0.641 2.917", "O 2.772 -1.414 -6.131", "O 2.166 -2.551 -3.699", "O -0.100 -0.970 -3.624", "H 3.732 -1.811 -0.983", "H 4.678 -0.782 0.964", "H 1.547 -2.259 1.886", "H 2.560 0.782 3.558", "H 0.182 0.588 3.582", "H 0.908 3.924 2.419", "H 3.352 4.393 -0.227", "H 4.381 3.058 1.469", "H 4.893 1.536 -1.755", "H 1.603 2.838 -3.083", "H 2.597 0.896 -4.003", "H -1.292 0.936 -2.735", "H -0.363 -2.531 -0.750", "H -1.530 -0.754 0.287", "H -1.657 2.299 0.355", "H -0.400 3.705 -0.995", "H 1.931 -0.896 -6.212", "H -4.460 -2.351 2.510", "H -3.491 -1.410 1.318", "H -5.010 -0.716 1.992", "H -1.541 -1.644 2.723", "H -2.512 -2.580 3.916", "H -1.600 -1.117 4.440", "H -4.544 -1.647 4.820", "H -5.092 -0.012 4.303", "H -3.636 -0.184 5.348", "H -3.795 1.246 2.697", "H -2.275 0.554 2.028", "H -2.340 1.078 3.746", "H 2.461 -2.215 -4.581", "H 3.464 -0.746 -6.007", "H 2.049 -3.505 -3.816", "H 0.650 -1.612 -3.606", "H 0.400 0.809 -6.172", "H 0.099 -0.395 -5.231"]}, "run_times": ["search by a learned potential (OrbMol-v2) plus a model of solvation (54 atoms): 1,259 s on 32 vCPUs (AMD EPYC).", "convergence of saddles, with the descents to their ends, by B3LYP-D4 in C-PCM water, in PySCF, 5 runs (54 atoms): 3,043 to 7,385 s each on 32 vCPUs (AMD EPYC, Intel Xeon).", "relaxation of the lowest candidates by B3LYP-D4 in C-PCM water, in PySCF, 6 runs (54 atoms): 845 to 3,317 s each on 32 vCPUs (AMD EPYC, Intel Xeon).", "vibrations by B3LYP-D4 in C-PCM water, in PySCF, 47 runs (26 to 54 atoms): 543 to 4,212 s each on 32 vCPUs (AMD EPYC, Intel Xeon).", "def2-TZVPD single points in PySCF, in four functionals in SMD water, and in ωB97M-V also in C-PCM and a vacuum, 9 runs (54 atoms): 1,166 to 2,967 s each on 32 vCPUs (AMD EPYC, Intel Xeon).", "search by a learned potential (OrbMol-v2) plus a model of solvation, 5 runs (26 to 54 atoms): 37 to 2,044 s each on 16 vCPUs (AMD EPYC, Intel Xeon).", "relaxed scan of a bond by B3LYP-D4 in C-PCM water, in PySCF (54 atoms): 1,752 s on 32 vCPUs (AMD EPYC).", "relaxation of the lowest candidates by B3LYP-D4 in C-PCM water, in PySCF, 2 runs (26 to 29 atoms): 52 to 531 s each on 16 vCPUs (AMD EPYC).", "relaxation of the lowest candidates by B3LYP-D4 in C-PCM water, in PySCF (28 atoms): 419 s on 8 vCPUs (AMD EPYC).", "vibrations by B3LYP-D4 in C-PCM water, in PySCF (28 atoms): 659 s on 16 vCPUs (AMD EPYC).", "search by a learned potential (OrbMol-v2) plus a model of solvation (3 atoms): 10 s on 4 vCPUs (AMD EPYC).", "relaxation of the lowest candidates by B3LYP-D4 in C-PCM water, in PySCF (3 atoms): 17 s on 4 vCPUs (AMD EPYC).", "vibrations by B3LYP-D4 in C-PCM water, in PySCF (3 atoms): 7 s on 4 vCPUs (AMD EPYC).", "def2-TZVPD single points in PySCF, in four functionals in SMD water, and in ωB97M-V also in C-PCM and a vacuum, 3 runs (3 to 28 atoms): 18 to 874 s each on 4 vCPUs (AMD EPYC).", "def2-TZVPD single points in PySCF, in four functionals in SMD water, and in ωB97M-V also in C-PCM and a vacuum (29 atoms): 528 s on 8 vCPUs (AMD EPYC)."]}